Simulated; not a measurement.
{"material": "amorphous SiO₂/largely crystalline HfO₂ with an oxide layer of 50% Ta and 50% W, at 3.6×10¹⁴ cations/cm²", "family": "thinner and thicker dipole layers between amorphous silica and largely crystalline hafnia", "design": {"dopant": "W", "codopant": "Ta", "share": 50, "cations": 4}, "added_cations_1e14_per_cm2": {"Ta": 1.81, "W": 1.81}, "method": "Learned potentials made this structure. NEP89 quenched the two films, and PET-MAD relaxed them, and then, with every mass set to 25 u, melted the middle of the stack at 5000 K, held it at 3200 K for 4.5 ps, cooled it to 1400 K in 9 ps and then to 100 K, and relaxed it. r²SCAN at 500 eV (PAW, Γ point, dipole correction) then relaxed it for up to 12 steps, towards 0.12 eV/Å. Atoms tagged 0 stayed where the potentials put them, and those tagged 2 moved as one body. The undoped stacks' and crystalline oxides' values were calculated beforehand in the DFT code, with the same PAW files. A threshold shift is the vacuum step of a blank, which is the same stack with a layer of HfO₂, less this stack's. The blank's layer has as many cations as this one. What HSE06 adds to the blank is taken from a blank with eight. No cell was tested for whether bonds still join the silica to the hafnia.", "check_against_measurements": "At this dose the method failed its check. With La, Al and Y, mean shifts from the blank were 0.165 V off, where predicting no shift gives 0.166, though the three came out in the measured order. From the stack with no layer, which wasn't the check's zero, they were 0.05 V off. The measured values were interpolated or scaled from other doses, and the other elements and quantities are unchecked at this one. Measured with Ta alone, in other stacks: about +0.1 V from a cap of unknown dose (Sato et al., VLSI Symposium 2008). No measured shift was compared for W.", "limits": "There is no silicon channel, gate metal or fixed charge, and the layer was put at the interface by hand. The potentials have no explicit long-range electrostatics. PET-MAD's energies favour large dipoles more than r²SCAN's do, so it probably exaggerates differences between layers. The slab's free faces can set its gap. The melt's height is fixed by an assumed volume for each oxide, which the added thickness mostly repeats.", "note": "This is one small glass. Its step scatters from glass to glass by 0.6 to 1.2 V, depending on the layer, so only the mean of many is a prediction. A state's shares are as the DFT code divides it among the atoms, and another division would give other shares.", "zero_of_the_shifts": "The blank only adds HfO₂ to HfO₂, which should shift nothing, yet its vacuum step lies 0.21 ± 0.05 V from that of the stack with no layer, for an unknown cause. So the zero of these shifts is unsure by about that much, and those from the blank were mostly more negative than the measured ones. This layer's mean shift is negative from the blank and positive from the stack with no layer, so the calculation doesn't show which way it moves a threshold.", "threshold_shift_of_all_cells_V": {"mean": -0.165, "standard_error": 0.078, "cells": 126, "mean_from_the_stack_with_no_layer": 0.047}, "r2SCAN": {"vacuum_step_hafnia_less_silica_eV": -1.402, "slab_gap_eV": 3.467, "highest_filled_state_shares": {"O": 0.94, "Si": 0.0, "Hf": 0.05, "W": 0.01, "Ta": 0.0}, "lowest_empty_state_shares": {"O": 0.42, "Si": 0.0, "Hf": 0.05, "W": 0.43, "Ta": 0.1}, "threshold_shift_V": 0.709, "largest_force_left_eV_per_angstrom": 0.09, "dopants": {"Ta": {"effective_coordination_number": 4.61, "oxygen_bond_angstrom": 1.937, "share_of_its_oxygens_on_Si": 0.1, "share_of_its_oxygens_on_Hf": 0.7}, "W": {"effective_coordination_number": 4.49, "oxygen_bond_angstrom": 1.824, "share_of_its_oxygens_on_Si": 0.0, "share_of_its_oxygens_on_Hf": 0.8}}, "Si_O_Si_bridges": 43, "oxygens_on_one_Si": 10, "O_O_bonds": 0}, "structure_from_the_learned_potentials": {"cell_angstrom": [10.5, 10.5, 28.0], "elements": "O Si O O Si O O O O O O O Si Si O O Si Si O O Si O O O O O O Si Si O Si Si O Si Si Si O Si O O O Si Si O O O O O Si Si O O Si Si O O O O O O Si O O O O Si O O O O Si O O O O Hf O O Hf O O O O O O O Hf O O O O O O Hf O O O O Hf O O O Hf Hf O O Hf Hf O O O O O O O O Hf O Hf O Hf Hf O Hf O Hf O Hf O Hf Hf O Hf O O Hf O Hf Hf O O Hf O Hf O O O O O O O O O W O O Ta Ta W", "tags": "111010100010011100000100100111111011000101011111000100100001010010110010122222112211112221212122112212111122211111121222122221212111212122211211111111111111111", "positions_angstrom": [[3.435, 5.85, 9.878], [2.326, 6.564, 10.803], [0.617, 3.127, 11.931], [10.174, 3.996, 5.036], [6.425, 1.321, 11.015], [6.128, 1.006, 5.513], [5.354, 1.446, 9.803], [4.032, 7.667, 8.137], [0.287, 7.834, 7.351], [8.171, 8.088, 7.701], [6.118, 10.465, 11.853], [9.475, 1.37, 5.427], [5.433, 10.312, 6.408], [3.616, 4.34, 9.371], [9.778, 8.582, 9.748], [9.688, 9.998, 12.065], [9.619, 8.668, 8.101], [2.504, 10.096, 6.669], [2.319, 4.42, 5.414], [2.261, 8.677, 5.867], [0.765, 8.012, 5.807], [6.804, 7.12, 9.678], [1.303, 0.606, 6.296], [10.314, 9.224, 5.196], [8.261, 7.73, 11.738], [5.412, 8.695, 6.09], [7.575, 3.194, 5.337], [4.077, 4.067, 14.029], [4.998, 9.282, 11.758], [5.087, 4.029, 10.033], [6.954, 6.946, 11.26], [0.092, 0.008, 13.334], [10.232, 3.925, 9.55], [4.936, 7.294, 6.833], [5.817, 4.157, 11.481], [0.952, 3.971, 10.618], [6.409, 2.52, 7.64], [6.594, 1.3, 8.701], [6.242, 6.45, 7.28], [2.384, 3.47, 9.98], [8.523, 5.543, 8.259], [9.644, 8.518, 11.382], [10.264, 0.127, 6.08], [7.702, 1.172, 9.903], [2.956, 3.02, 13.564], [2.949, 6.825, 12.244], [6.934, 5.35, 11.52], [5.659, 7.743, 11.922], [9.132, 2.937, 5.744], [0.816, 5.0, 5.668], [6.099, 10.469, 7.89], [2.058, 7.937, 9.974], [6.217, 2.586, 6.014], [9.75, 4.507, 8.133], [1.062, 5.575, 10.896], [9.269, 3.171, 7.348], [0.504, 5.069, 7.266], [4.152, 6.164, 5.956], [0.719, 6.55, 5.103], [4.24, 9.281, 10.332], [3.755, 4.588, 6.187], [4.799, 4.623, 12.653], [2.544, 9.824, 8.261], [3.454, 4.271, 7.75], [0.223, 7.678, 12.299], [7.463, 6.754, 8.272], [6.485, 2.706, 11.855], [10.117, 1.446, 13.978], [3.888, 0.28, 6.267], [4.923, 3.544, 5.688], [3.252, 8.676, 9.168], [9.679, 10.195, 7.543], [6.667, 7.634, 18.982], [2.692, 2.394, 20.944], [10.466, 2.386, 21.139], [4.096, 7.636, 21.435], [2.724, 0.637, 22.896], [7.976, 0.638, 22.896], [1.029, 2.972, 13.862], [4.368, 7.871, 15.665], [10.46, 5.882, 21.144], [7.97, 4.137, 22.91], [1.528, 3.75, 15.909], [3.999, 2.942, 17.477], [6.287, 6.536, 14.158], [1.768, 1.222, 15.362], [9.343, 4.133, 21.435], [2.72, 4.134, 22.905], [0.285, 0.631, 22.954], [7.664, 4.544, 15.547], [2.683, 5.88, 20.947], [6.583, 2.026, 17.168], [7.933, 5.88, 20.949], [7.557, 5.802, 18.871], [7.943, 2.396, 20.949], [10.467, 9.381, 21.136], [9.741, 2.072, 16.944], [0.966, 0.664, 18.342], [1.434, 2.385, 22.527], [7.973, 7.634, 22.9], [1.345, 7.86, 18.447], [5.531, 7.64, 22.964], [4.253, 7.087, 13.705], [2.59, 7.457, 16.632], [9.138, 6.793, 14.489], [9.245, 3.926, 19.228], [4.096, 4.137, 21.434], [6.685, 2.388, 22.532], [5.212, 9.385, 21.143], [6.317, 9.94, 17.914], [9.155, 7.713, 19.34], [2.883, 5.582, 17.602], [2.255, 7.904, 14.479], [4.354, 0.24, 15.782], [8.757, 6.113, 17.266], [0.281, 7.634, 22.959], [2.815, 10.069, 14.648], [5.536, 0.637, 22.957], [9.348, 7.632, 21.432], [5.529, 4.137, 22.963], [8.004, 9.446, 18.867], [4.102, 0.639, 21.431], [2.721, 7.633, 22.902], [6.68, 5.886, 22.535], [5.217, 2.389, 21.142], [4.998, 0.95, 17.445], [5.209, 5.888, 21.148], [2.318, 9.705, 18.802], [2.69, 9.384, 20.946], [10.094, 7.593, 17.538], [6.151, 3.855, 16.709], [1.684, 0.068, 13.01], [1.433, 9.381, 22.527], [9.407, 9.446, 17.336], [7.942, 9.384, 20.947], [0.243, 0.362, 16.272], [0.279, 4.132, 22.961], [9.353, 0.633, 21.429], [6.683, 9.385, 22.529], [3.865, 0.485, 19.121], [0.733, 5.108, 13.807], [1.429, 5.881, 22.531], [6.144, 6.064, 16.87], [5.658, 8.054, 17.254], [3.536, 5.471, 14.68], [1.967, 9.479, 16.59], [0.724, 6.786, 16.06], [3.822, 8.341, 18.177], [7.372, 8.103, 16.114], [4.18, 9.256, 13.164], [10.476, 9.525, 14.674], [5.094, 3.441, 15.077], [1.322, 3.327, 18.65], [7.58, 6.386, 15.382], [9.024, 0.735, 19.334], [6.336, 4.352, 18.705], [10.059, 2.297, 18.715], [0.546, 6.888, 14.026], [2.451, 3.875, 17.38]]}, "structure_after_r2SCAN": {"cell_angstrom": [10.5, 10.5, 28.0], "elements": "O Si O O Si O O O O O O O Si Si O O Si Si O O Si O O O O O O Si Si O Si Si O Si Si Si O Si O O O Si Si O O O O O Si Si O O Si Si O O O O O O Si O O O O Si O O O O Si O O O O Hf O O Hf O O O O O O O Hf O O O O O O Hf O O O O Hf O O O Hf Hf O O Hf Hf O O O O O O O O Hf O Hf O Hf Hf O Hf O Hf O Hf O Hf Hf O Hf O O Hf O Hf Hf O O Hf O Hf O O O O O O O O O W O O Ta Ta W", "tags": "111010100010011100000100100111111011000101011111000100100001010010110010122222112211112221212122112212111122211111121222122221212111212122211211111111111111111", "positions_angstrom": [[3.45, 5.838, 9.902], [2.296, 6.548, 10.775], [0.582, 3.079, 11.885], [10.174, 3.996, 5.036], [6.412, 1.346, 11.01], [6.128, 1.006, 5.513], [5.346, 1.454, 9.795], [4.032, 7.667, 8.137], [0.287, 7.834, 7.351], [8.171, 8.088, 7.701], [6.102, 10.485, 11.843], [9.475, 1.37, 5.427], [5.433, 10.312, 6.408], [3.616, 4.334, 9.367], [9.764, 8.583, 9.737], [9.648, 10.029, 12.016], [9.619, 8.668, 8.101], [2.504, 10.096, 6.669], [2.319, 4.42, 5.414], [2.261, 8.677, 5.867], [0.765, 8.012, 5.807], [6.792, 7.131, 9.668], [1.303, 0.606, 6.296], [10.314, 9.224, 5.196], [8.205, 7.787, 11.734], [5.412, 8.695, 6.09], [7.575, 3.194, 5.337], [4.013, 4.106, 13.954], [4.975, 9.313, 11.726], [5.098, 4.028, 10.007], [6.923, 6.969, 11.247], [0.055, 0.049, 13.266], [10.212, 3.897, 9.538], [4.936, 7.294, 6.833], [5.809, 4.184, 11.459], [0.939, 3.941, 10.589], [6.409, 2.52, 7.64], [6.594, 1.3, 8.701], [6.242, 6.45, 7.28], [2.384, 3.46, 9.972], [8.523, 5.543, 8.259], [9.6, 8.54, 11.357], [10.264, 0.127, 6.08], [7.695, 1.197, 9.912], [2.917, 3.051, 13.464], [2.836, 6.809, 12.25], [6.929, 5.372, 11.512], [5.606, 7.758, 11.879], [9.132, 2.937, 5.744], [0.816, 5.0, 5.668], [6.099, 10.469, 7.89], [2.056, 7.925, 9.955], [6.217, 2.586, 6.014], [9.75, 4.507, 8.133], [1.039, 5.551, 10.839], [9.269, 3.171, 7.348], [0.504, 5.069, 7.266], [4.152, 6.164, 5.956], [0.719, 6.55, 5.103], [4.228, 9.314, 10.302], [3.755, 4.588, 6.187], [4.762, 4.676, 12.599], [2.544, 9.824, 8.261], [3.454, 4.271, 7.75], [0.185, 7.686, 12.229], [7.463, 6.754, 8.272], [6.456, 2.729, 11.856], [10.035, 1.434, 13.992], [3.888, 0.28, 6.267], [4.923, 3.544, 5.688], [3.246, 8.675, 9.156], [9.679, 10.195, 7.543], [6.615, 7.628, 18.87], [2.568, 2.382, 20.811], [10.342, 2.374, 21.006], [3.972, 7.623, 21.301], [2.6, 0.625, 22.762], [7.852, 0.626, 22.762], [1.004, 2.943, 13.804], [4.334, 7.872, 15.583], [10.336, 5.87, 21.01], [7.846, 4.124, 22.777], [1.501, 3.774, 15.808], [3.894, 2.901, 17.395], [6.274, 6.577, 14.07], [1.724, 1.258, 15.327], [9.219, 4.121, 21.302], [2.596, 4.122, 22.772], [0.161, 0.619, 22.821], [7.638, 4.554, 15.397], [2.559, 5.868, 20.814], [6.534, 2.028, 17.024], [7.809, 5.868, 20.816], [7.499, 5.791, 18.733], [7.819, 2.384, 20.816], [10.343, 9.368, 21.002], [9.669, 2.11, 16.846], [0.886, 0.705, 18.255], [1.31, 2.373, 22.394], [7.849, 7.621, 22.767], [1.285, 7.86, 18.35], [5.407, 7.628, 22.831], [4.222, 7.11, 13.638], [2.559, 7.453, 16.552], [9.142, 6.806, 14.393], [9.144, 3.938, 19.11], [3.972, 4.125, 21.301], [6.561, 2.376, 22.398], [5.088, 9.373, 21.009], [6.265, 9.943, 17.802], [9.09, 7.702, 19.205], [2.883, 5.585, 17.519], [2.233, 7.925, 14.416], [4.288, 0.234, 15.699], [8.721, 6.111, 17.131], [0.157, 7.622, 22.826], [2.737, 10.091, 14.577], [5.412, 0.625, 22.824], [9.224, 7.619, 21.298], [5.405, 4.124, 22.83], [7.952, 9.438, 18.734], [3.978, 0.626, 21.297], [2.597, 7.621, 22.769], [6.556, 5.874, 22.401], [5.093, 2.377, 21.008], [4.951, 0.963, 17.338], [5.085, 5.876, 21.015], [2.247, 9.713, 18.678], [2.566, 9.372, 20.813], [10.055, 7.594, 17.422], [6.143, 3.858, 16.566], [1.641, 0.215, 12.934], [1.309, 9.369, 22.394], [9.388, 9.45, 17.218], [7.818, 9.372, 20.814], [0.165, 0.401, 16.182], [0.155, 4.12, 22.828], [9.229, 0.621, 21.296], [6.559, 9.373, 22.396], [3.794, 0.472, 19.002], [0.699, 5.079, 13.711], [1.305, 5.868, 22.398], [6.137, 6.074, 16.765], [5.612, 8.065, 17.162], [3.486, 5.501, 14.623], [1.912, 9.493, 16.513], [0.704, 6.782, 15.961], [3.775, 8.338, 18.086], [7.352, 8.118, 16.026], [4.117, 9.276, 13.1], [10.536, 9.53, 14.579], [5.016, 3.452, 14.998], [1.216, 3.394, 18.546], [7.575, 6.407, 15.286], [8.93, 0.729, 19.2], [6.278, 4.339, 18.566], [9.982, 2.305, 18.621], [0.56, 6.863, 13.929], [2.39, 3.89, 17.297]]}, "run_times": ["melt and quench of 2 cells with the learned potential PET-MAD, 64 runs (159 atoms): 2,509 to 5,052 s each on 4 vCPUs (AMD EPYC, Intel Xeon).", "r²SCAN relaxation, 128 runs (159 atoms): 104 to 680 s each on 16 vCPUs (AMD EPYC, Intel Xeon).", "HSE06 single point, 4 runs (159 atoms): 399 to 726 s each on 16 vCPUs (AMD EPYC)."]}